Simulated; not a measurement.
{"formula": "Y2Ti2O7", "space_group": "Cmc2_1", "property": "band gap", "method": {"name": "HSE06, without phonons or spin–orbit coupling, but for the values that name the coupling", "program": "dft"}, "notes": ["HSE06's band edges were sought on its k-mesh, at points where the ground state's bands lie at or near their edges, and where its own levels pointed to a narrower gap. So a place that symmetry doesn't fix is usually taken from those bands, and is only rough.", "Coordinates of k are in the reciprocal axes of the conventional cell."], "caution": "The crystal's structure or ground state is in some doubt; see the notes after the results.", "values": {"band_gap_eV": 4.97, "gap_type": "indirect", "valence_top_at": "near k = (0.45, 0.96, 0.24)", "conduction_bottom_at": "near k = (0, 1, 0.28)", "least_direct_gap_eV": 5.04, "least_direct_gap_at": "near k = (0, 0, 0.43)", "band_gap_with_spin_orbit_eV": 4.97}, "structure": {"cell": {"a": 3.704, "b": 25.003, "c": 5.611}, "sites": [["Y", "4a", 0, 0.0472, 0], ["Y", "4a", 0, 0.206, 0.4433], ["Ti", "4a", 0, 0.3377, 0.5011], ["Ti", "4a", 0, 0.4338, 0.0271], ["O", "4a", 0, 0.046, 0.5845], ["O", "4a", 0, 0.1476, 0.0683], ["O", "4a", 0, 0.2771, 0.707], ["O", "4a", 0, 0.2982, 0.235], ["O", "4a", 0, 0.3711, 0.8945], ["O", "4a", 0, 0.4113, 0.3652], ["O", "4a", 0, 0.4789, 0.7551]], "relaxed_in": "r²SCAN", "starting_structure": "a guess, made by putting other elements into another crystal's structure, and relaxing or resizing it with learned potentials"}, "ground_state": {"method": "r²SCAN", "program": "dft", "energy_above_hull_meV_per_atom": 61, "band_gap_eV": 3.74, "magnetic_order": "none"}, "notes_on_the_results": {"notes": ["Spin–orbit coupling doesn't change the gap in r²SCAN on this structure, and so is taken not to change HSE06's.", "The remaining notes are on the crystal's structure and ground state.", "The crystal lies 61 meV per atom above another structure of this formula, one built by analogy with a form of Nd₂Ti₂O₇, in space group P2_1.", "Another structure of this formula, a measured one (COD 4030878) in space group Fd-3m, lies 52 meV per atom below the crystal."], "on_the_method": {"known_error": "In our tests on 35 oxides of early transition metals to which it gave over 4 eV, HSE06's gap was always wider than the measured one, mostly an edge of absorption, by 1.0 eV on average."}}, "run_times": {"this_property": ["HSE06 single point with band energies (22 atoms, 36 k-points, bands at 7 k-points): 57 s on 16 vCPUs (AMD EPYC).", "r²SCAN+SOC single point with band energies (22 atoms, 48 k-points, with a search for the band edges over many further k-points): 62 s on 16 vCPUs (AMD EPYC).", "Together these used 32 vCPU-minutes.", "Of these, the runs added for a study of the band edges with spin–orbit coupling (methods run: r²SCAN+SOC) used 17 vCPU-minutes.", "A calculation may also rest on runs that weren't added for it."]}}